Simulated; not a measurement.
{"formula": "BaAgTeF", "space_group": "P4/nmm", "property": "relaxed structure and formation energy", "method": {"name": "r²SCAN+rVV10", "program": "dft", "known_error": "On compounds with a large volume per atom in our tests, it missed measured formation enthalpies by 0.06 eV per atom and volumes by 1.7% on average. Its competing phases and elements may have used any of our builds. Put on one zero, their energies agreed within 0.13 meV per atom in nine of ten, but about one magnetic run in fifty ended in another state."}, "notes": ["A learned potential took the relaxation's first steps, and DFT finished it. No distortion of lower symmetry was looked for, except any that an order of spins or orbitals brings, so the crystal may be unstable against one.", "The values with spin–orbit coupling rest on a further run, with no atom moved. All the others leave it out.", "The hull is built from a list of measured and predicted phases of these elements, in the same method. Most of those were relaxed by a learned potential and then loosely by DFT, which in a few left the potential's cell as it was.", "In our tests the cohesive energies of 22 transition metals missed by 0.4 eV per atom on average, and a compound carries its elements' errors in proportion.", "The formation energy is relative to fcc Ag, bcc Ba, trigonal Te and F₂ molecules.", "Our list of phases has no other structure of this formula, so none was compared.", "r²SCAN+rVV10 puts Cu's and Ag's filled d levels too high, so such a compound's gap is typically 0.6 to 1.1 eV too narrow, and can close.", "With spin–orbit coupling a gap in r²SCAN+rVV10 is usually too narrow, so it needn't be nearer the real one than the gap without."], "structure": {"origin_choice": 2, "cell": {"a": 4.529, "c": 9.544}, "sites": [["Ag", "2a", 0.75, 0.25, 0], ["Ba", "2c", 0.25, 0.25, 0.3538], ["Te", "2c", 0.25, 0.25, 0.8129], ["F", "2b", 0.75, 0.25, 0.5]], "relaxed_in": "r²SCAN+rVV10", "before_relaxation": {"source": "a calculated one from the Materials Project", "space_group": "P4/nmm", "origin_choice": 2, "cell": {"a": 4.583, "c": 9.834}, "sites": [["Ag", "2a", 0.75, 0.25, 0], ["Ba", "2c", 0.25, 0.25, 0.352], ["Te", "2c", 0.25, 0.25, 0.8166], ["F", "2b", 0.75, 0.25, 0.5]]}}, "values": {"formation_energy_eV_per_atom": -2.213, "energy_above_hull_meV_per_atom": 0, "cohesive_energy_eV_per_atom": 4.41, "band_gap_eV": 2.09, "gap_is_direct": true, "least_direct_gap_eV": 2.09, "density_g_per_cm3": 6.65, "volume_Å3_per_atom": 24.47, "magnetic_order": "none", "formation_energy_with_spin_orbit_eV_per_atom": -2.209, "band_gap_with_spin_orbit_eV": 1.89, "least_direct_gap_with_spin_orbit_eV": 1.89, "dimensions_of_bonding": 3, "is_polar": false, "nearest_neighbours_Å": {"Ba–F": 2.66, "Ag–Te": 2.88}, "neighbours": {"Ag": "4 Te at 2.88 Å and 4 Ag at 3.20 Å [AgTe₄ tetrahedron, angles 103 to 113°]", "Ba": "4 F at 2.66 Å and 4 Te at 3.58 Å [1 more Te at 4.38 Å]", "Te": "4 Ag at 2.88 Å and 4 Ba at 3.58 Å", "F": "4 Ba at 2.66 Å"}, "lowest_mixture_of_other_formulas": [{"formula": "BaAg2Te2", "space_group": "Pnma", "share_of_atoms": 0.625, "formation_energy_eV_per_atom": -0.917, "structure_is_from": "the Materials Project"}, {"formula": "BaF2", "space_group": "Fm-3m", "share_of_atoms": 0.375, "formation_energy_eV_per_atom": -4.222, "structure_is_from": "the Materials Project"}], "energy_above_that_mixture_meV_per_atom": -57}, "notes_on_the_results": {"notes": ["Through its 4 Te, Ag shares edges with 4 Ag and 4 Ba, and corners with 4 Ag (Ag–Te–Ag 103°) and 8 Ba. Through its 4 Te and 4 F, Ba shares faces with 4 Ba, edges with 4 Ag and 4 Ba, and corners with 8 Ag and 4 Ba.", "The relaxed crystal is itself among the listed phases, one from the Materials Project, and the Materials Project or the COD lists a sample in its space group.", "No moments survive from a start with parallel spins.", "The band gap is direct, at Γ."]}, "run_times": {"relaxation_and_ground_state": ["r²SCAN+rVV10 single point, 3 runs (8 atoms): from 3 s (32 k-points) to 5 s (192 k-points) on 4 vCPUs (AMD EPYC), summing to 13 s.", "r²SCAN+rVV10 relaxation (8 atoms, 75 k-points, 6 steps): 7 s on 4 vCPUs (AMD EPYC).", "r²SCAN+rVV10 single point with band energies, 2 runs (8 atoms, 75 k-points): 3 s (bands at 3 k-points) and 8 s (bands at 58 k-points) on 4 vCPUs (AMD EPYC).", "r²SCAN+rVV10+SOC single point with band energies, 2 runs (8 atoms, 32 k-points): 5 s (bands at 11 k-points) and 9 s (with a search for the band edges over many further k-points) on 16 vCPUs (AMD EPYC).", "Together these used 5.8 vCPU-minutes."]}}